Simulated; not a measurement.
{"formula": "RhSnS", "space_group": "P2_1/c", "property": "point defect", "of": {"defect": "As on S's site"}, "method": {"name": "HSE06 supercell at one k-point, with the atoms held where r²SCAN left them after a search in PBEsol, and corrected for its size", "program": "VASP 6.6.1, with our DFT code for the band gap and the permittivities, our DFT code for the step to the valence-band top, and pydefect 0.10.1 for the correction", "known_error": "Only two deep acceptors' levels were checked, which were 0.06 and 0.13 eV deeper than measured. Any check of this hybrid's levels against measurement, here or in the notes, used r²SCAN's step from the supercell's highest filled level to the valence-band top. None was repeated with the hybrid's own step, which is used here. That step is calculated in our DFT code, and is taken to be the same in VASP."}, "notes": ["Charges from +1 to −1 were calculated, in a supercell of 72 atoms whose images lie 11.7 Å apart. There, at one mean-value k-point, away from Γ, VASP relaxed eight defect structures with PBEsol, and then, with r²SCAN, the best at each charge that the defect held. A relaxation stops, often at its first step in the second functional, once it is predicted to gain under 4 meV more in the first or 8 meV in the second, and that gain is counted. One that runs out of steps may have up to 50 meV left. The size correction (after Kumagai and Oba) uses a static permittivity of 30 to 41 by axis.", "This method can miss carriers that trap themselves on low-spin Co in its oxides, so it may miss one on Rh here, and a shallow level may in truth be deep.", "Only the nearest neighbours are listed, so longer bonds may be left out.", "A shallow level's depth isn't the hybrid's own, since the model takes its mass and permittivity from the study in r²SCAN."], "caution": "Some of these results are doubtful; see the notes after them.", "structure": {"cell": {"a": 6.234, "b": 6.208, "c": 6.264, "beta": 111.93}, "sites": [["Rh", "4e", 0.2024, 0.0128, 0.1945], ["Sn", "4e", 0.3516, 0.6319, 0.1272], ["S", "4e", 0.1499, 0.1313, 0.8186]], "relaxed_in": "r²SCAN", "starting_structure": "a calculated one from the Alexandria database"}, "values": {"host_band_gap_eV": 0.55, "stable_charges": null, "transition_levels": [{"charges": "0/-1", "above_valence_band_eV": 0.0, "below_conduction_band_eV": 0.55, "kind": "shallow acceptor"}]}, "ground_state": {"method": "r²SCAN", "program": "our DFT code", "energy_above_hull_meV_per_atom": 0, "magnetic_order": "none"}, "notes_on_the_results": {"notes": ["VASP then ran HSE06 on two of the defect's structures and on the perfect cell, with the atoms held. Those are the states that were stable in r²SCAN or might become so, and the hybrid hasn't tested any other charge. The valence-band top is the perfect cell's highest level, moved by HSE06's own step from its k-point to the true top, and the gap of 0.6 eV is HSE06's by our DFT code. These values leave out spin–orbit coupling, which hardly changes the ground state's gap. The step from the perfect cell's highest filled level to the valence-band top is 0.40 eV, by two HSE06 runs in our DFT code on r²SCAN's structures: the perfect supercell at its one k-point, and the crystal's own cell on a k-mesh. Having only one k-point shifts that level, usually downwards through the exact exchange, and counting the step from it cancels that error.", "The level (0/−1) is shallow: no deeper state of its hole was found, and a hydrogen-like model with a calculated band mass of 0.38 free-electron masses binds it by under 0.01 eV.", "Counting from the valence-band top, the study from r²SCAN's energies, in the same gap, has (0/−1) shallow, under 0.01 eV from the valence-band top by a hydrogen-like model.", "At a charge of −1, it has 3 Rh at 2.44 Å and 1 Sn at 2.64 Å, where S had 3 Rh at 2.34 to 2.41 Å and 1 Sn at 2.61 Å.", "In HSE06 some of the charge is in a band at a charge of 0, so that state is left out.", "These further numbers aren't settled. A state at a charge of 0 isn't counted, since some of the charge is in a band. If it is counted, then by HSE06's own states, at 0 and −1, (0/−1) lies 0.05 eV inside the valence band. The energy of so spread a hole depends on the cell. At its one k-point, the perfect crystal's highest filled level lies 0.40 eV below the valence-band top, and the hole gains up to 0.10 eV by exchange with itself.", "This study doesn't settle the stable charges, so no value is given for them.", "The remaining notes are on the crystal's structure and ground state.", "In r²SCAN, a gap as narrow as this crystal's is often half the real one, or less."]}, "run_times": {"this_property": ["Our DFT code, r²SCAN single point (12 atoms, 40 k-points): 14 s on 4 vCPUs (Intel Xeon Platinum 8175M).", "Our DFT code, HSE06 single point with band energies, 2 runs (12 atoms, 72 k-points): 3.5 min (bands at 5 k-points) and 3.7 min (bands at 7 k-points) on 16 vCPUs.", "Our DFT code, HSE06 single point (12 atoms, 72 k-points): 1.9 min on 16 vCPUs (AMD EPYC).", "Our DFT code, r²SCAN single point with band energies (12 atoms, 90 k-points, bands at 4 k-points): 6 s on 16 vCPUs (AMD EPYC).", "Our DFT code, r²SCAN DFPT Γ-point phonons, permittivity and Born charges with their ground state (12 atoms, 180 k-points, 8×8×8 k-mesh for the density and further k-points of its own for the field's response): 4.0 min on 16 vCPUs (AMD EPYC).", "pydefect, finite-size charge corrections, 8 runs: 2 to 3 s each on 4 vCPUs, summing to 17 s.", "Our DFT code, HSE06 single point of the perfect supercell for the step to the valence-band top (72 atoms, 1 k-point): 2.3 min on 16 vCPUs (Intel Xeon).", "Our DFT code, HSE06 single point with band edges for the step to the valence-band top (12 atoms, 100 k-points): 2.8 min on 16 vCPUs (Intel Xeon).", "Its runs, timed or not, include those on the perfect crystal, and the semilocal search for the defect's structures."]}}